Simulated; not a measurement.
{"material": "amorphous SiO₂/largely crystalline HfO₂ with an oxide layer of 50% La and 50% Li", "family": "dipole layers between amorphous silica and largely crystalline hafnia", "design": {"dopant": "La", "codopant": "Li", "share": 50}, "added_cations_1e14_per_cm2": {"La": 3.63, "Li": 3.63}, "method": "Learned potentials made this structure. NEP89 quenched the two films, and PET-MAD relaxed them, and then, with every mass set to 25 u, melted the middle of the stack at 5000 K, held it at 3200 K for 4.5 ps, cooled it to 1400 K in 9 ps and then to 100 K, and relaxed it. r²SCAN at 500 eV (PAW, Γ point, dipole correction) then relaxed it for up to 12 steps, towards 0.12 eV/Å. Atoms tagged 0 stayed where the potentials put them, and those tagged 2 moved as one body. The undoped stacks' and crystalline oxides' values were calculated beforehand in the DFT code, with the same PAW files. A threshold shift is the vacuum step of a blank, which is the same stack with a layer of HfO₂, less this stack's.", "check_against_measurements": "This method missed its check: for six elements, differences between mean shifts were 0.32 V off, where 0.25 was allowed and predicting no change gives 0.44. That supports a large change's direction, and not its size. The other quantities are unchecked. No measured shift was compared for Li.", "limits": "There is no silicon channel, gate metal or fixed charge, and the layer was put at the interface by hand. The potentials have no explicit long-range electrostatics. PET-MAD's energies favour large dipoles more than r²SCAN's do, so it probably exaggerates differences between layers. The slab's free faces can set its gap. The melt's height is fixed by an assumed volume for each oxide, which the added thickness mostly repeats.", "note": "This is one small glass. Its step scatters from glass to glass by 0.6 to 1.2 V, depending on the layer, so only the mean of many is a prediction. A state's shares are as the DFT code divides it among the atoms, and another division would give other shares.", "zero_of_the_shifts": "The blank only adds HfO₂ to HfO₂, which should shift nothing, yet its vacuum step lies 0.26 ± 0.05 V from that of the stack with no layer, for an unknown cause. So the zero of these shifts is unsure by about that much, and those from the blank were mostly more negative than the measured ones.", "threshold_shift_of_all_cells_V": {"mean": -0.989, "standard_error": 0.079, "cells": 128, "mean_from_the_stack_with_no_layer": -0.724}, "r2SCAN": {"vacuum_step_hafnia_less_silica_eV": 0.095, "slab_gap_eV": 3.903, "highest_filled_state_shares": {"O": 0.95, "Si": 0.0, "Hf": 0.05, "Li": 0.0, "La": 0.0}, "lowest_empty_state_shares": {"O": 0.6, "Si": 0.37, "Hf": 0.0, "Li": 0.02, "La": 0.0}, "threshold_shift_V": -1.683, "largest_force_left_eV_per_angstrom": 0.893, "dopants": {"La": {"effective_coordination_number": 6.2, "oxygen_bond_angstrom": 2.506, "share_of_its_oxygens_on_Si": 0.39, "share_of_its_oxygens_on_Hf": 0.7}, "Li": {"effective_coordination_number": 2.9, "oxygen_bond_angstrom": 1.892, "share_of_its_oxygens_on_Si": 0.5, "share_of_its_oxygens_on_Hf": 0.58}}, "Si_O_Si_bridges": 43, "oxygens_on_one_Si": 9, "O_O_bonds": 0}, "structure_from_the_learned_potentials": {"cell_angstrom": [10.5, 10.5, 29.0], "elements": "O Si O O Si O O O O O O O Si Si O O Si Si O O Si O O O O O O Si Si O Si Si O Si Si Si O Si O O O Si Si O O O O O Si Si O O Si Si O O O O O O Si O O O O Si O O O O Si O O O O Hf O O Hf O O O O O O O Hf O O O O O O Hf O O O O Hf O O O Hf Hf O O Hf Hf O O O O O O O O Hf O Hf O Hf Hf O Hf O Hf O Hf O Hf Hf O Hf O O Hf O Hf Hf O O Hf O Hf Li Li La O Li La O O La O O La Li O O O", "tags": "1110101000100111000001001001111110110001010111110001001000010100101100101222221122111122212121221122121111222111111212221222212121112121222112111111111111111111", "positions_angstrom": [[1.044, 3.658, 12.371], [4.478, 7.05, 13.704], [9.521, 2.15, 12.134], [10.174, 3.996, 5.478], [5.542, 1.663, 12.066], [6.128, 1.006, 5.956], [5.531, 1.67, 10.408], [4.032, 7.667, 8.579], [0.287, 7.834, 7.794], [8.171, 8.088, 8.143], [4.696, 0.326, 12.628], [9.475, 1.37, 5.869], [5.433, 10.312, 6.85], [2.688, 3.719, 9.45], [9.867, 8.512, 10.112], [8.944, 10.145, 11.821], [9.619, 8.668, 8.543], [2.504, 10.096, 7.112], [2.319, 4.42, 5.856], [2.261, 8.677, 6.31], [0.765, 8.012, 6.249], [6.74, 6.883, 10.154], [1.303, 0.606, 6.739], [10.314, 9.224, 5.638], [10.331, 8.25, 12.795], [5.412, 8.695, 6.532], [7.575, 3.194, 5.78], [0.183, 2.572, 13.196], [4.729, 9.348, 11.993], [2.436, 2.245, 9.717], [9.598, 6.758, 12.918], [8.41, 1.126, 11.556], [10.211, 4.108, 10.059], [4.936, 7.294, 7.275], [6.661, 7.21, 11.73], [0.707, 4.662, 11.196], [6.409, 2.52, 8.082], [6.594, 1.3, 9.143], [6.242, 6.45, 7.722], [2.15, 4.881, 10.411], [8.523, 5.543, 8.702], [10.265, 9.282, 11.472], [10.264, 0.127, 6.523], [8.018, 1.255, 9.949], [10.176, 3.147, 14.623], [3.768, 8.396, 12.942], [8.136, 6.904, 12.253], [6.241, 8.772, 11.94], [9.132, 2.937, 6.186], [0.816, 5.0, 6.11], [6.099, 10.469, 8.333], [2.124, 7.701, 10.442], [6.217, 2.586, 6.457], [9.75, 4.507, 8.575], [3.157, 6.155, 14.01], [9.269, 3.171, 7.79], [0.504, 5.069, 7.708], [4.152, 6.164, 6.398], [0.719, 6.55, 5.546], [4.123, 9.443, 10.525], [3.755, 4.588, 6.629], [5.473, 6.419, 12.534], [2.544, 9.824, 8.704], [3.454, 4.271, 8.193], [1.089, 10.144, 11.59], [7.463, 6.754, 8.715], [5.041, 2.743, 13.111], [7.096, 1.339, 12.445], [3.888, 0.28, 6.709], [4.923, 3.544, 6.13], [3.118, 8.533, 9.596], [9.679, 10.195, 7.986], [9.622, 0.74, 19.904], [2.869, 2.432, 21.502], [0.143, 2.424, 21.697], [4.273, 7.673, 21.992], [2.901, 0.675, 23.453], [8.152, 0.676, 23.454], [1.016, 2.039, 15.955], [9.44, 6.153, 14.352], [0.137, 5.92, 21.701], [8.147, 4.175, 23.468], [1.958, 1.389, 17.949], [7.452, 3.881, 18.439], [7.418, 2.296, 15.639], [1.241, 1.502, 13.74], [9.52, 4.171, 21.993], [2.897, 4.172, 23.463], [0.462, 0.669, 23.512], [2.389, 3.502, 15.68], [2.86, 5.918, 21.505], [0.938, 9.403, 18.57], [8.11, 5.918, 21.507], [8.25, 5.851, 19.331], [8.119, 2.434, 21.507], [0.143, 9.419, 21.693], [9.474, 4.27, 19.899], [4.635, 2.783, 17.526], [1.61, 2.423, 23.085], [8.149, 7.671, 23.458], [3.995, 7.627, 19.906], [5.708, 7.678, 23.522], [5.618, 4.62, 17.864], [8.346, 0.649, 16.285], [0.852, 5.947, 16.447], [1.959, 3.97, 19.036], [4.273, 4.175, 21.992], [6.861, 2.426, 23.089], [5.389, 9.423, 21.7], [7.831, 0.892, 18.211], [3.739, 5.686, 17.476], [6.402, 5.198, 16.185], [9.214, 7.693, 19.805], [4.399, 4.24, 19.803], [8.964, 9.026, 17.33], [0.458, 7.672, 23.517], [3.34, 2.537, 19.057], [5.713, 0.675, 23.515], [9.525, 7.669, 21.989], [5.706, 4.175, 23.521], [8.556, 9.586, 19.209], [4.278, 0.676, 21.988], [2.897, 7.671, 23.46], [6.857, 5.924, 23.092], [5.394, 2.427, 21.7], [8.855, 2.533, 19.022], [5.386, 5.926, 21.706], [4.826, 9.339, 19.384], [2.867, 9.422, 21.504], [2.799, 5.717, 19.35], [0.158, 7.58, 17.511], [9.893, 2.584, 17.324], [1.609, 9.419, 23.085], [1.446, 8.522, 16.112], [8.119, 9.422, 21.505], [2.57, 5.405, 15.841], [0.455, 4.17, 23.519], [9.53, 0.671, 21.987], [6.859, 9.423, 23.087], [4.159, 0.696, 19.831], [2.678, 0.574, 15.606], [1.605, 5.919, 23.089], [6.678, 9.035, 18.94], [2.348, 9.922, 17.22], [2.183, 0.54, 10.307], [0.82, 0.61, 19.241], [1.504, 9.773, 13.997], [8.942, 6.333, 17.509], [1.574, 8.53, 20.082], [6.674, 7.866, 16.644], [6.762, 10.137, 15.73], [10.294, 0.397, 15.653], [8.67, 4.49, 15.874], [0.155, 6.002, 11.877], [5.226, 7.558, 14.989], [5.24, 1.722, 15.264], [2.227, 6.868, 11.986], [1.281, 6.902, 19.021], [4.179, 9.274, 17.553], [6.409, 6.291, 18.756]]}, "structure_after_r2SCAN": {"cell_angstrom": [10.5, 10.5, 29.0], "elements": "O Si O O Si O O O O O O O Si Si O O Si Si O O Si O O O O O O Si Si O Si Si O Si Si Si O Si O O O Si Si O O O O O Si Si O O Si Si O O O O O O Si O O O O Si O O O O Si O O O O Hf O O Hf O O O O O O O Hf O O O O O O Hf O O O O Hf O O O Hf Hf O O Hf Hf O O O O O O O O Hf O Hf O Hf Hf O Hf O Hf O Hf O Hf Hf O Hf O O Hf O Hf Hf O O Hf O Hf Li Li La O Li La O O La O O La Li O O O", "tags": "1110101000100111000001001001111110110001010111110001001000010100101100101222221122111122212121221122121111222111111212221222212121112121222112111111111111111111", "positions_angstrom": [[1.357, 3.431, 12.091], [4.614, 6.871, 13.589], [9.812, 1.996, 11.97], [10.174, 3.996, 5.478], [5.668, 1.776, 11.976], [6.128, 1.006, 5.956], [5.524, 1.678, 10.347], [4.032, 7.667, 8.579], [0.287, 7.834, 7.794], [8.171, 8.088, 8.143], [5.122, 0.331, 12.613], [9.475, 1.37, 5.869], [5.433, 10.312, 6.85], [2.519, 3.764, 9.323], [9.809, 8.441, 10.108], [8.804, 10.138, 11.794], [9.619, 8.668, 8.543], [2.504, 10.096, 7.112], [2.319, 4.42, 5.856], [2.261, 8.677, 6.31], [0.765, 8.012, 6.249], [6.691, 6.868, 10.1], [1.303, 0.606, 6.739], [10.314, 9.224, 5.638], [10.24, 8.226, 12.765], [5.412, 8.695, 6.532], [7.575, 3.194, 5.78], [0.578, 2.327, 12.964], [5.065, 9.341, 12.009], [1.988, 2.331, 9.387], [9.63, 6.696, 12.979], [8.512, 1.178, 11.468], [10.18, 4.212, 10.092], [4.936, 7.294, 7.275], [6.842, 7.133, 11.665], [0.757, 4.619, 11.221], [6.409, 2.52, 8.082], [6.594, 1.3, 9.143], [6.242, 6.45, 7.722], [2.138, 4.952, 10.332], [8.523, 5.543, 8.702], [10.125, 9.258, 11.468], [10.264, 0.127, 6.523], [8.051, 1.254, 9.874], [10.661, 2.937, 14.402], [4.205, 8.44, 13.102], [8.319, 6.64, 12.011], [6.543, 8.708, 11.91], [9.132, 2.937, 6.186], [0.816, 5.0, 6.11], [6.099, 10.469, 8.333], [2.345, 7.796, 10.655], [6.217, 2.586, 6.457], [9.75, 4.507, 8.575], [3.247, 5.985, 13.465], [9.269, 3.171, 7.79], [0.504, 5.069, 7.708], [4.152, 6.164, 6.398], [0.719, 6.55, 5.546], [4.339, 9.415, 10.573], [3.755, 4.588, 6.629], [5.683, 6.351, 12.466], [2.544, 9.824, 8.704], [3.454, 4.271, 8.193], [0.933, 10.131, 11.431], [7.463, 6.754, 8.715], [5.029, 2.853, 12.917], [7.266, 1.752, 12.29], [3.888, 0.28, 6.709], [4.923, 3.544, 6.13], [3.238, 8.601, 9.664], [9.679, 10.195, 7.986], [10.149, 0.285, 19.569], [3.472, 1.98, 21.168], [0.746, 1.972, 21.363], [4.876, 7.221, 21.658], [3.504, 0.223, 23.119], [8.756, 0.223, 23.12], [1.508, 1.752, 15.685], [9.201, 6.273, 14.45], [0.74, 5.468, 21.367], [8.75, 3.722, 23.134], [2.45, 1.009, 17.655], [7.944, 3.398, 18.118], [7.818, 1.74, 15.31], [1.685, 1.285, 13.43], [10.123, 3.718, 21.659], [3.5, 3.72, 23.129], [1.065, 0.217, 23.178], [3.008, 3.197, 15.432], [3.463, 5.466, 21.171], [1.482, 8.989, 18.22], [8.713, 5.466, 21.173], [8.825, 5.396, 19.013], [8.722, 1.982, 21.173], [0.746, 8.966, 21.359], [10.007, 3.8, 19.571], [5.091, 2.321, 17.328], [2.213, 1.971, 22.751], [8.752, 7.219, 23.124], [4.574, 7.171, 19.564], [6.311, 7.226, 23.188], [6.063, 4.159, 17.694], [8.775, 0.107, 15.906], [1.483, 5.62, 16.05], [2.457, 3.537, 18.885], [4.876, 3.722, 21.658], [7.464, 1.974, 22.755], [5.992, 8.971, 21.366], [8.373, 0.412, 17.849], [4.228, 5.192, 17.231], [6.657, 4.414, 15.829], [9.769, 7.235, 19.467], [4.942, 3.785, 19.518], [9.535, 8.549, 17.0], [1.061, 7.22, 23.183], [3.798, 2.08, 18.853], [6.316, 0.222, 23.181], [10.128, 7.217, 21.655], [6.309, 3.722, 23.187], [9.076, 9.123, 18.867], [4.882, 0.224, 21.654], [3.5, 7.219, 23.126], [7.46, 5.471, 22.758], [5.997, 1.975, 21.366], [9.36, 2.067, 18.725], [5.989, 5.474, 21.372], [5.367, 8.888, 19.009], [3.47, 8.97, 21.17], [3.288, 5.303, 19.054], [0.694, 7.159, 17.145], [10.42, 2.243, 17.062], [2.212, 8.967, 22.751], [1.919, 8.212, 15.727], [8.722, 8.97, 21.171], [3.21, 5.154, 15.455], [1.058, 3.718, 23.185], [10.133, 0.218, 21.653], [7.462, 8.971, 22.753], [4.732, 0.25, 19.52], [3.102, 0.286, 15.279], [2.208, 5.466, 22.755], [7.214, 8.566, 18.542], [2.853, 9.56, 16.86], [1.744, 0.63, 10.083], [1.307, 0.171, 18.874], [1.815, 9.482, 13.67], [9.54, 5.802, 17.207], [2.137, 8.134, 19.736], [7.336, 7.246, 16.209], [7.442, 9.351, 15.261], [10.73, 0.128, 15.285], [8.961, 3.91, 15.692], [0.306, 5.808, 12.199], [5.148, 6.761, 15.076], [5.405, 1.818, 15.047], [2.676, 6.398, 11.685], [1.819, 6.504, 18.666], [4.661, 8.92, 17.213], [7.001, 5.846, 18.346]]}, "run_times": ["melt and quench of 2 cells with the learned potential PET-MAD, 64 runs (160 atoms): 3,018 to 5,734 s each on 4 vCPUs (AMD EPYC, Intel Xeon).", "r²SCAN relaxation, 128 runs (160 atoms): 147 to 932 s each on 16 vCPUs (AMD EPYC, Intel Xeon).", "HSE06 single point, 4 runs (160 atoms): 391 to 880 s each on 16 vCPUs (AMD EPYC, Intel Xeon)."]}